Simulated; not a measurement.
{"title": "A matched pair for the selective deposition of TaN: Ta(NMe₂)₅, with no inhibitor, on oxidised Cu and on SiO₂", "precursor": "Ta(NMe₂)₅ [pentakis(dimethylamido)tantalum]", "series": ["Selective deposition: Ta(NMe₂)₅ [pentakis(dimethylamido)tantalum], with no inhibitor, on two surfaces. The first is each member in turn, and the second is amorphous SiO₂ with 4.1 OH per nm²", "Selective deposition: each precursor, with no inhibitor, on two surfaces. The first is Cu₂O(100) with 5.6 bridging OH per nm² (a model of copper's native oxide), and the second is amorphous SiO₂ with 4.1 OH per nm²"], "method": "Plane-wave PAW DFT, on periodic slabs. Learned potentials quenched any glass and proposed the poses and paths, and r²SCAN+rVV10 refined the lowest, so it gives the structures, bond lengths and charges. The other functionals' energies are single points on those structures, with hybrids only where the slab has a gap. A lower pose or path may exist, and only a few sorts of first reaction were searched.", "known_errors": "Such calculations failed our test of whether they predict a measured selectivity. A kinetic rule, which we fixed beforehand, turned their energies into a call of growth on one surface, on the other, or with no selectivity. It was right for 22 of 50 published cases (44%), where always saying “no selectivity” is right for 25. Of the 25 selective cases it got 6 and had 3 backwards, and it called 9 of the other 25 selective. Where all the functionals agreed it was right for 19 of 38. On 24 further cases it got 11, as does that same guess. This tests the slabs, the energies and that rule together, and says nothing of any one energy's accuracy. The simpler comparisons of rates that are given here weren't tested themselves, and neither they nor the methods' agreement should be read as a forecast of whether or where a film grows. Each surface is one small, ideal patch, which is taken to stay as it is. A rate is that of the most reactive site that was found, however scarce, so a face with few such sites can seem as reactive as one with many. Steps, grain boundaries, dirt, later reactions, the precursor's decomposition in the gas and the growth of nuclei are left out, so a ratio of first steps' rates isn't a film's selectivity. This method's transition states missed our check against measurements: r²SCAN+rVV10 put 18 of 19, mostly of small molecules on silicon and metals, lower against the gas than experiments do, and was off by 0.38 eV on average (76% of their mean size, or 3.7 decades in a rate at 250 °C), and rev-vdW-DF2 by 0.30 eV (59%). A second check judged r²SCAN+rVV10's mean errors by pass marks that we fixed beforehand. Its measurements are mostly of small molecules, and its desorptions mostly of weakly bound ones, near 200 K. The 55 free-energy barriers to desorption from metals were 22% off, mostly too high, which passes, but is no better than guessing one value for all (rev-vdW-DF2 was 30% off, mostly too low, and misses). Without Au and Ag r²SCAN+rVV10's error is 32%, which would miss. The 31 on bare oxides and graphite were 18% off, which passes (rev-vdW-DF2 was 29% off, and misses). The 20 prefactors of desorption were 1.5 decades off, mostly too high, which only just passes, but is no better than guessing one value for all. The 16 free-energy barriers to a first reaction on metals were 26% off, mostly too low, which misses (rev-vdW-DF2 was 26% off, mostly too low, and misses). The 14 free-energy barriers to a layer's decomposition on metals were 51% off, mostly too high, which misses, and is no better than guessing one value for all (rev-vdW-DF2 was 50% off, and misses). The worst was four times too high, in a perfect layer that left its fragments no free site, and 3 more layers gave no value. The 10 chances that a precursor reacts at a collision were 4.2 decades off, too high in 8, which misses, and is no better than guessing one value for all (rev-vdW-DF2 was 4.0 decades off, too high in 8, and misses). About half of those references are our estimates from the dose that saturates a face, whereas the calculation is for its best site. The 12 chances that H₂ or CH₄ reacts at a collision with a metal were 1.6 decades off, too high in 12, which passes (rev-vdW-DF2 was 1.0 decades off, too high in 10, and passes). The 43 full layers' densities were 27% off, which misses. On metals the outcome was right for 42 of 43 molecules that react on heating, and 18 of 27 that leave whole, which misses. Another 5 of its slowest cases hadn't ended. No rate was checked for a precursor of Mo, Ru or Hf, on a native oxide, or for any precursor on a layer. The SiO₂ slab isn't in its lowest form. The values here count from the slab as it was prepared, unless they say otherwise.", "definitions": "Energies are electronic ones, in eV, with no zero-point term. A binding energy, a top and a reaction energy count from the surface and the molecule apart, and are negative where they lie lower. A reaction's top is its highest saddle, or what stands in for one, and its products may lie higher still. Its barrier is that top above the whole molecule's bound state, as it's given. No barrier was searched between that state and the gas or a path's start, so the desorption barrier is taken as the binding's size. A reaction's values are those of the site where its path was followed, and its product may lie lower at another. A table of the fastest reaction's rates takes each method's own fastest at each temperature. A star marks what is bound to the surface, and ·H a molecule or ligand that has taken up a hydrogen.", "rates": {"about": "Rates are by transition-state theory, from each named method's energies on r²SCAN+rVV10's structures, with a value for each temperature. The spread is the range of the methods' logarithms. rev-vdW-DF2 and optB88-vdW are close kin, so their agreement shows little. Gases are ideal, with their translation, rigid rotation, symmetry number and spin. Calculated vibrations are r²SCAN+rVV10's harmonic ones, of the whole molecule and of the surface's light atoms that it engages. A small imaginary one counts as real, and any under 50 cm⁻¹ is raised to that. Estimated vibrations come from a rule of ours, which turns a gas's rigid motions into soft vibrations and is fitted to calculated ones, so their prefactors are only typical ones. On 919 calculated states, most of them outside that fit, it misses the free energy's thermal part by 12% on average (about 13-fold in a rate at 280 °C), and by far more with bulky ligands, so it's shifted to match a like calculated state where there is one. Every site is taken to cover 0.2 nm², to match the calculated one, to ignore its neighbours and to trap each molecule that strikes it while it's empty. Desorption follows from that by detailed balance. “At once” marks a constant over kT/h, about 10¹³ s⁻¹, where this theory fails and no spread is given. A reaction's rate is how fast an unreacted site is converted for good, if that were its only reaction. A product can fall back until its by-product leaves, or until a further step uses it up, which is assumed to take a second. Only the time that a site spends unreacted is counted, so a rate can exceed that step's. The rate includes the wait for a molecule, so it can't exceed the collisions, and methods that all reach that limit may still differ on the barrier. Tunnelling, other conformers and a weakly bound molecule's free gliding are left out, so the spread isn't the whole error. These are single steps on an ideal face, and not rates of growth.", "celsius": [150, 250, 350], "pressures_Pa": {"precursor": 10}}, "surfaces": {"oxidised Cu": {"is": "Cu₂O(100) with 5.6 bridging OH per nm² (a model of copper's native oxide)", "note": "A real native oxide is disordered, can have Cu(II) at its top, and has the metal beneath it. This slab has none of those, and no Cu that lacks a bond.", "slab's_band_edges_from_the_vacuum_eV": {"r²SCAN+rVV10": {"highest_filled": -4.16, "lowest_empty": -3.0}, "HSE06-D3(BJ)": {"highest_filled": -4.9, "lowest_empty": -2.51}}}, "SiO₂": {"is": "amorphous SiO₂ with 4.1 OH per nm²", "note": "This is one patch of 1.5 nm² of one glass, whose sites differ from each other and from other patches'. It has strained small rings, and hollows about 5 Å deep.", "slab's_band_edges_from_the_vacuum_eV": {"r²SCAN+rVV10": {"highest_filled": -8.15, "lowest_empty": -1.93}, "HSE06-D3(BJ)": {"highest_filled": -9.09, "lowest_empty": -1.75}}}}, "precursor_on_the_clean_surfaces": {"oxidised Cu": {"cell": "1.43 nm², 120 atoms before the gas, 1×1 k-points and 540 eV", "whole_molecule": {"held_by": "no bond or hydrogen bond, going by distances", "shortest_distances_Å": {"its H to the face's Cu": 2.54}, "bader_charge_of_the_bound_molecule_e": -0.01, "binding_energy_eV": {"r²SCAN+rVV10": -1.23, "rev-vdW-DF2": -0.85, "optB88-vdW": -1.22, "HSE06-D3(BJ)": -1.31, "spread": "0.46 eV (37%)"}, "vibrations": "calculated", "desorption": {"log10_prefactor_per_second_at_250_C": 18.8, "log10_rate_constant_per_second": {"r²SCAN+rVV10": [5.1, 7.8, 9.5], "rev-vdW-DF2": [9.7, 11.5, 12.6], "optB88-vdW": [5.2, 7.9, 9.6], "HSE06-D3(BJ)": [4.2, 7.0, 8.9], "spread": [5.5, 4.5, 3.7]}}}, "fastest_reaction_by_r²SCAN+rVV10_at_250_C": {"equation": "O–H* + Ta(NMe₂)₅ → O–Ta(NMe₂)₄* + HNMe₂", "sort": "exchange of its NMe₂ with the face's O–H", "lengths_at_its_top_Å": {"O–H, parting": 1.13, "H–N, forming": 1.44, "Ta–O, forming": 2.41}, "barrier_eV": {"r²SCAN+rVV10": 0.26, "rev-vdW-DF2": 0.34, "optB88-vdW": 0.35, "HSE06-D3(BJ)": 0.36, "spread": "0.10 eV (38%)"}, "top_eV": {"r²SCAN+rVV10": -0.97, "rev-vdW-DF2": -0.5, "optB88-vdW": -0.87, "HSE06-D3(BJ)": -0.95, "spread": "0.47 eV (48%)"}, "reaction_energy_with_the_by_product_in_the_gas_eV": {"r²SCAN+rVV10": -1.19, "rev-vdW-DF2": -0.81, "optB88-vdW": -1.08, "HSE06-D3(BJ)": -1.3, "spread": "0.49 eV (41%)"}, "the_same_with_the_product_settled_to_a_lower_form_which_the_rates_do_not_use_eV": {"r²SCAN+rVV10": -1.71, "rev-vdW-DF2": -1.34, "optB88-vdW": -1.64, "HSE06-D3(BJ)": -1.94, "spread": "0.60 eV (35%)"}, "vibrations": "calculated", "log10_prefactor_per_second_at_250_C": 11.1}, "log10_rate_of_the_fastest_reaction_per_site_per_second": {"r²SCAN+rVV10": [4.1, 4.0, 3.7], "rev-vdW-DF2": [2.2, 1.0, 0.2], "optB88-vdW": [4.1, 3.9, 3.2], "HSE06-D3(BJ)": [4.1, 4.0, 3.6], "spread": [1.9, 3.0, 3.5]}, "other_reactions": [{"equation": "Ta(NMe₂)₅ → Ta(NMe₂)₄* + NMe₂*, with further changes of bonds", "doubts": ["Some of these results are doubtful; see the notes after them."], "r²SCAN+rVV10": {"top_eV": -0.61, "reaction_energy_eV": -2.03}, "notes_on_the_results": {"doubts": ["Its saddle is very loose, or another motion's.", "Bonds other than its own changed too, and the energies include that.", "Its reaction energy is that of a lower form of the product, to which no way was calculated."]}}]}, "SiO₂": {"cell": "1.45 nm², 101 atoms before the gas, 1×1 k-points and 540 eV", "whole_molecule": {"held_by": "2 hydrogen bonds between its N and the face's H", "shortest_distances_Å": {"its N to the face's H": 1.66}, "its_most_stretched_bond": "Ta–N, by 6%", "bader_charge_of_the_bound_molecule_e": 0.17, "binding_energy_eV": {"r²SCAN+rVV10": -1.24, "rev-vdW-DF2": -1.12, "optB88-vdW": -1.49, "HSE06-D3(BJ)": -1.28, "ωB97M-V": -1.2, "spread": "0.37 eV (30%)"}, "vibrations": "calculated", "desorption": {"log10_prefactor_per_second_at_250_C": 19.8, "log10_rate_constant_per_second": {"r²SCAN+rVV10": [5.8, 8.5, 10.3], "rev-vdW-DF2": [7.3, 9.7, 11.3], "optB88-vdW": [2.9, 6.1, 8.3], "HSE06-D3(BJ)": [5.3, 8.1, 10.0], "ωB97M-V": [6.3, 8.9, 10.6], "spread": [4.4, 3.6, 3.0]}}}, "fastest_reaction_by_r²SCAN+rVV10_at_250_C": {"equation": "O–H* + Ta(NMe₂)₅ → O–Ta(NMe₂)₄* + HNMe₂", "doubts": ["Some of these results are doubtful; see the notes after them."], "sort": "exchange of its NMe₂ with the face's O–H", "lengths_at_its_top_Å": {"O–H, parting": 1.13, "H–N, forming": 1.36, "Ta–O, forming": 3.22}, "barrier_eV": {"r²SCAN+rVV10": 0.02, "rev-vdW-DF2": 0.03, "optB88-vdW": 0.03, "HSE06-D3(BJ)": 0.04, "ωB97M-V": 0.05, "spread": "0.03 eV"}, "top_eV": {"r²SCAN+rVV10": -1.22, "rev-vdW-DF2": -1.09, "optB88-vdW": -1.46, "HSE06-D3(BJ)": -1.24, "ωB97M-V": -1.15, "spread": "0.37 eV (30%)"}, "reaction_energy_with_the_by_product_in_the_gas_eV": {"r²SCAN+rVV10": -1.57, "rev-vdW-DF2": -1.45, "optB88-vdW": -1.75, "HSE06-D3(BJ)": -1.73, "ωB97M-V": -1.64, "spread": "0.30 eV (19%)"}, "vibrations": "calculated", "log10_prefactor_per_second_at_250_C": 12.9, "notes_on_the_results": {"doubts": ["Another proposed path, which might be lower, came to nothing in DFT."]}}, "log10_rate_of_the_fastest_reaction_per_site_per_second": {"r²SCAN+rVV10": [4.1, 4.1, 4.0], "rev-vdW-DF2": [4.1, 4.1, 4.0], "optB88-vdW": [4.1, 4.1, 4.0], "HSE06-D3(BJ)": [4.1, 4.1, 4.0], "ωB97M-V": [4.1, 4.1, 4.0], "spread": [0.0, 0.0, 0.0]}}}, "comparison": {"about": "These are calculated steps on ideal slabs, and no forecast of whether or where a film grows, even where the methods agree. A rule that we built on such steps called 22 of 50 published cases of selective deposition rightly (44%), where always saying “no selectivity” gets 25. What follows comes from the same states as the rates above. The precursor's uptake is how often an empty site gains it for at least a second. Where the bound molecule stays that long, every collision is assumed to count, less any that a calculated saddle before that state turns back. Otherwise it's the collisions times the chance of its likeliest reaction that leaves its central atom there. It has a range where a product can fall back or carry that atom off, or where the whole molecule, if it ignored its neighbours, would fill most sites but leaves within a second, as the further step that uses that state up takes a second or no time. Where r²SCAN+rVV10 has a by-product leave within that second, its calculated exit is the further step, and gives no range.", "log10_of_the_precursor's_uptake_on_oxidised Cu_over_that_on_SiO₂": {"r²SCAN+rVV10": [0.0, 0.0, -0.3], "rev-vdW-DF2": [-1.9, -3.0, -3.8], "optB88-vdW": [0.0, -0.1, -0.9], "HSE06-D3(BJ)": [0.0, 0.0, -0.4], "spread": [1.9, 3.0, 3.5]}, "at_250_C": "By r²SCAN+rVV10, on oxidised Cu the precursor is taken up by reacting (O–H* + Ta(NMe₂)₅ → O–Ta(NMe₂)₄* + HNMe₂), at about 10^4 s⁻¹. On SiO₂ the precursor is taken up by reacting (O–H* + Ta(NMe₂)₅ → O–Ta(NMe₂)₄* + HNMe₂), at about 10^4 s⁻¹. Its calculated uptake is within tenfold on the two by r²SCAN+rVV10, optB88-vdW and HSE06-D3(BJ), but at least tenfold faster on SiO₂ by rev-vdW-DF2. It's over 1 s⁻¹ on both by all 4 methods."}, "run_times": {"about": "Measured hours of all the calculations that this pair draws on, most of which other records share. A card is a GPU.", "programs": ["dft", "dft", "PET-MAD-S 1.6.0", "simple-dftd3 1.7"], "r²SCAN+rVV10": {"core_hours": 468.65}, "rev-vdW-DF2": {"core_hours": 12.08}, "optB88-vdW": {"core_hours": 11.18}, "HSE06-D3(BJ)": {"core_hours": 45.74, "card_hours": 0.01}, "ωB97M-V": {"core_hours": 11.7, "card_hours": 0.01}, "searches, and other runs": {"core_hours": 209.01, "card_hours": 0.12}}}